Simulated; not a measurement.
{"fragment": "CH3CH(CH2)NC", "formula": "C4H6N", "face": "Ni(111)", "about": "Part of a network of reactions for the thermal atomic layer deposition of Ni on itself. The slab was cut from the crystal at rev-vdW-DF2's lattice (a = 3.497 Å), and is 6.1 Å thick, with its lowest 50% of atoms held. It's a magnet in rev-vdW-DF2, with up to 0.7 μB on an atom, and the learned potentials that proposed its structures take no spin. In rev-vdW-DF2's tests of this slab with Cl, CO and an adatom, a finer k-mesh than the energies' moved an energy of adsorption by up to 0.01 eV (0.8%), a wider cell (where the site was the same) by 0.007 eV (0.4%), and more held layers by 0.01 eV (0.6%), where the percentages are of those energies' mean size. r²SCAN+rVV10 makes the clean slab a stronger magnet than rev-vdW-DF2 does (0.81 μB an atom against 0.65), and can stand apart on it: counted from CH₄ and H₂, it puts a C atom 0.48 eV higher, against at most 0.13 on the pure metals without spin.", "method": "Plane-wave PAW DFT. rev-vdW-DF2 made the structures and vibrations, from starts that learned potentials proposed, and r²SCAN+rVV10, optB88-vdW and RPBE are single points on those structures. optB88-vdW is close kin to rev-vdW-DF2, so their agreement shows little, and RPBE has no dispersion, so it binds large fragments too weakly. A star marks what is adsorbed. Each fragment is alone in its cell on a clean face, where a film that grows is crowded and rough. Energies are electronic, with no zero-point energy unless they say so. The slab is Ni64, with its lowest 32 atoms held, in a cell of 0.85 nm² by 25 Å, with a dipole correction. Its k-mesh is 2×2 shifted for structures and 3×3 shifted for energies, which are extrapolated from a Gaussian smearing of 0.2 eV. Each energy had a search for lower electronic states. rev-vdW-DF2's also tested for a magnet, and the other methods have spin only where it found one. Free molecules and solids were relaxed in rev-vdW-DF2 too, in cells and meshes of their own, and each method has one cutoff for them and the slab. Atoms count as bonded within 1.22 times the sum of their covalent radii plus 0.1 Å, and hollows of different stacking aren't told apart. Wavenumbers are with the slab held still, so by the reduced mass the stretch of a bond to one of its atoms is too low, by up to about half where that atom is much the lighter.", "search": "The learned potential PET-MAD relaxed 112 starts, which were made by docking it at random sites. It then tried 96 changes to the lowest. Another learned potential relaxed 144 more starts. DFT relaxed 5 of the proposed structures.", "known_errors": ["Against 9 binding energies of H, O and small molecules on Ru, Rh and Ir, derived from measurements, the mean absolute error was 0.33 eV (29% of the mean size) in rev-vdW-DF2, 0.49 (43%) in r²SCAN+rVV10, 0.33 (29%) in optB88-vdW and 0.29 (25%) in RPBE. In rev-vdW-DF2, all of them were too strong. RPBE's error is mostly that of NH₃ and two alkanes, which it binds too weakly or not at all. In rev-vdW-DF2, 7 differences between them of over 0.2 eV (0.61 on average) were 25% off, and 100% had the right sign. So rev-vdW-DF2 missed our pass mark (0.2 eV and 25%, with differences under 50% off and 85% right in sign). Trends between faces are barely tested. No measured case had a halogen, a precursor or a large ligand, or was on Mo or a compound.", "A random 75 early fragments were searched again, about three times as hard and from another seed. In rev-vdW-DF2 that found a state over 0.1 eV lower (3% of a mean formation energy) in 6 of them, by at most 0.8 eV. The larger ones among them had had about 50 to 65 starts on PET-MAD, where later ones have 112."], "first_starts_that_became_something_else_on_PET-MAD": {"cyclo[CH(CH3)CH2N(C)]*": 3, "cyclo[CCH2CH(CH3)N]*": 2}, "formation_energy_eV": {"reaction": "4 CH4(g) + NH3(g) → CH3CH(CH2)NC* + 6.5 H2(g)", "rev-vdW-DF2": 4.03, "r²SCAN+rVV10": 4.67, "optB88-vdW": 3.96, "RPBE": 5.76, "range": "1.80 eV, 39% of their mean size (0.71 eV without RPBE)", "signs": "agree"}, "in_rev-vdW-DF2": {"bonded": "C to 3 Ni; C to 1 Ni", "bonds_to_the_slab_Å": {"C1–Ni(s)": [1.88, 1.96, 1.96], "C5–Ni(s)": [1.97]}, "own_bonds_Å": {"C1–N2": 1.24, "N2–C3": 1.46, "C3–C5": 1.54, "C3–C8": 1.53}, "bader_charge_e": -0.48, "bader_charges_e": {"C1": 0.41, "N2": -1.18, "C3": 0.38, "C5": -0.16, "C8": 0.02}, "work_function_eV": {"clean": 5.33, "with_it": 4.73}, "d_band_centre_of_the_bonded_atoms_when_clean_eV": -1.46, "moment_of_the_cell_μB": {"clean": 41.45, "with_it": 39.79}, "largest_move_of_a_slab_atom_Å": 0.2, "wavenumbers_cm-1": "58 94 125 138 229 261 322 326 370 406 439 569 612 783 880 951 978 1065 1089 1152 1240 1267 1338 1360 1412 1428 1686 2856 2870 2892 2949 2987 3027", "poses_and_their_eV_above_it_on_the_structures_mesh": [["C to 3 Ni; C to 1 Ni", 0.0], ["C to 3 Ni; C to 2 Ni", 0.04], ["C to 3 Ni; C to 1 Ni", 0.04]], "structure_Å": "C1 0.00 0.00 1.33; N2 -0.35 -0.18 2.50; C3 -1.61 -0.70 3.01; H4 -1.38 -1.17 3.99; C5 -2.21 -1.80 2.13; H6 -3.21 -2.07 2.52; H7 -1.58 -2.71 2.22; C8 -2.57 0.47 3.29; H9 -2.10 1.22 3.94; H10 -2.84 0.96 2.34; H11 -3.48 0.09 3.77; Ni(s) 1.25 0.70 0.12; Ni(s) 0.03 -1.46 0.02; Ni(s) -1.23 0.73 0.00; Ni(s) -2.46 -1.46 0.20"}, "run_times": ["a search for a fragment's poses with the learned potential PET-MAD (75 atoms): 634 s on 16 vCPUs (Intel Xeon).", "relaxations with a learned potential, and not DFT (75 atoms): 23 s on one shared H100.", "rev-vdW-DF2 relaxation of a slab, 6 runs (64 to 75 atoms): 78 to 788 s each on 16 vCPUs (AMD EPYC, Intel Xeon).", "rev-vdW-DF2 single point on a slab, with a search for lower electronic states, 3 runs (64 to 75 atoms): 123 to 237 s each on 16 vCPUs (AMD EPYC).", "r²SCAN+rVV10 single point on a slab, with a search for lower electronic states, 2 runs (64 to 75 atoms): 859 to 1,208 s each on 16 vCPUs (AMD EPYC).", "optB88-vdW single point on a slab, with a search for lower electronic states, 2 runs (64 to 75 atoms): 334 to 463 s each on 16 vCPUs (Intel Xeon).", "RPBE single point on a slab, with a search for lower electronic states, 2 runs (64 to 75 atoms): 187 to 224 s each on 16 vCPUs (Intel Xeon).", "rev-vdW-DF2 force constants of an adsorbate by finite differences in the DFT code, 2 runs (75 atoms): 441 to 673 s each on 16 vCPUs (AMD EPYC)."]}